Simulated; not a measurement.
{"material": "amorphous Al₀.₈Ti₀.₂O₁.₆ on monolayer MoSe₂", "family": "amorphous insulators on monolayer channels", "design": {"channel": "MoSe2", "host": "Al", "guest": "Ti", "share": 0.2, "nitrogen": 0}, "what": "one cell of amorphous Al₀.₈Ti₀.₂O₁.₆", "formula": "Al36Ti9O72", "method": "Quenched from the melt with the learned potential PET-MAD, which also gave the vibrations, and relaxed with its cell in r²SCAN (our DFT code). The gap with vibrations is from one snapshot, so its difference from the gap at rest is noisy. A gap is at Γ. It passes over one filled level for every 20 anions, and up to as many empty ones that are spread over fewer than ten atoms. Our DFT code is version 0.2.0, and VASP is version 6.6.1, in our patched build r10. PET-MAD gives forces in two ways, as the gradient of its energy and by a quicker direct prediction, which needn't agree with it. This cell was quenched with the gradient, and the glasses in the method's own check against measurements with the direct forces. The optical permittivity is from r²SCAN in VASP.", "check_against_measurements": {"summary": "This method failed its check, against 20 barriers for holes by photoemission on MoS₂ and WS₂ of one or more layers. A change of insulator was 1.31 eV off (root mean square), where 0.5 was allowed and predicting no change gives 1.28. The values were 1.0 eV off, and the worst, one each of TiO₂ and ZnO, 2.5 eV. Three changes of channel on silica were 0.95 eV off, against 0.57. Six conduction edges by internal photoemission were from 0.4 eV too low to 1.4 eV too high. These figures are from before hydrogen was tethered to the anions in the melt. The channel's gap, which the barrier for electrons subtracts, is unchecked, as are the density, the permittivity and the bonds.", "properties": {}}, "caveats": ["By our own rule, a cell is partly crystallised if its cations' strongest Bragg peak is over half a perfect crystal's. Glassy ones have 0.15 to 0.4 of it, and some lie between.", "The hybrid's gaps of these glasses can miss those of real films by about 2 eV either way. Silica's is 9.9 eV against a measured 8.9 (Afanas'ev and Stesmans, 2000)."], "quench_ps": 14.4, "partly_crystallised": false, "density_g_cm3": 3.213, "optical_permittivity_zz": 3.188, "gap_ev": {"r2scan": 3.736, "hse06": 5.031, "dielectric_dependent_pbe0": 6.479, "dielectric_dependent_pbe0_with_vibrations": 6.565}, "cations": {"Al": {"anions_around": 4.583, "median_bond_angstrom": 1.809}, "Ti": {"anions_around": 5.333, "median_bond_angstrom": 1.937}}, "largest_force_left_ev_angstrom": 0.042, "structure_from_learned_potential": {"lattice_angstrom": [[10.959, 0.0, 0.0], [0.0, 10.959, 0.0], [0.0, 0.0, 10.959]], "sites_fractional": [["O", 0.4067, 0.4579, 0.8768], ["O", 0.524, 0.9194, 0.0136], ["O", 0.6772, 0.8039, 0.393], ["O", 0.1782, 0.0319, 0.3892], ["O", 0.6876, 0.5664, 0.2722], ["O", 0.031, 0.4239, 0.471], ["O", 0.1685, 0.9916, 0.9474], ["Al", 0.1566, 0.4345, 0.5675], ["O", 0.544, 0.3209, 0.5143], ["O", 0.1054, 0.3725, 0.7124], ["O", 0.9463, 0.4253, 0.8909], ["O", 0.5599, 0.4707, 0.7151], ["O", 0.9638, 0.6481, 0.8091], ["O", 0.0366, 0.8006, 0.5293], ["Al", 0.3971, 0.2601, 0.5368], ["O", 0.2715, 0.2799, 0.163], ["Al", 0.3248, 0.6148, 0.9249], ["Al", 0.8782, 0.4659, 0.4529], ["O", 0.9049, 0.4633, 0.2892], ["Ti", 0.6686, 0.3053, 0.068], ["O", 0.8149, 0.1981, 0.2953], ["Al", 0.4361, 0.294, 0.2126], ["Ti", 0.2103, 0.1958, 0.3687], ["Al", 0.4964, 0.871, 0.1968], ["Al", 0.8227, 0.367, 0.8038], ["O", 0.6573, 0.126, 0.0177], ["Al", 0.3136, 0.9127, 0.9823], ["O", 0.8251, 0.3335, 0.0869], ["O", 0.6254, 0.5768, 0.5123], ["Al", 0.2139, 0.1679, 0.044], ["Al", 0.8143, 0.6273, 0.7609], ["Al", 0.4981, 0.0971, 0.991], ["O", 0.8512, 0.7781, 0.2284], ["O", 0.9947, 0.8161, 0.9879], ["Ti", 0.2206, 0.9059, 0.259], ["Ti", 0.5885, 0.5068, 0.8915], ["Al", 0.0528, 0.4071, 0.3032], ["O", 0.8026, 0.4813, 0.6879], ["O", 0.6378, 0.08, 0.4309], ["O", 0.5208, 0.7131, 0.2061], ["Al", 0.116, 0.987, 0.7939], ["O", 0.7842, 0.7445, 0.6549], ["Al", 0.9476, 0.1374, 0.2173], ["O", 0.8392, 0.2291, 0.7333], ["O", 0.06, 0.2427, 0.3063], ["Al", 0.3999, 0.2958, 0.8913], ["O", 0.2185, 0.2662, 0.5185], ["O", 0.5907, 0.4673, 0.0633], ["O", 0.7396, 0.8331, 0.0018], ["Al", 0.1516, 0.7407, 0.6275], ["Al", 0.2317, 0.442, 0.1523], ["Al", 0.8783, 0.7546, 0.525], ["Al", 0.0999, 0.7326, 0.8944], ["O", 0.3691, 0.6428, 0.7529], ["O", 0.7625, 0.3616, 0.4834], ["O", 0.4738, 0.266, 0.0395], ["O", 0.5981, 0.2706, 0.2334], ["Al", 0.3507, 0.5089, 0.386], ["O", 0.2125, 0.776, 0.3546], ["O", 0.1242, 0.5831, 0.6395], ["Al", 0.6639, 0.8546, 0.6733], ["Al", 0.4184, 0.7965, 0.7112], ["O", 0.0611, 0.1385, 0.0928], ["O", 0.4195, 0.0979, 0.5779], ["O", 0.7338, 0.9896, 0.7146], ["O", 0.5692, 0.7958, 0.7868], ["Al", 0.717, 0.9847, 0.0669], ["Al", 0.8694, 0.7564, 0.0632], ["O", 0.3411, 0.873, 0.1466], ["O", 0.8697, 0.6272, 0.4343], ["O", 0.238, 0.2647, 0.9139], ["O", 0.0958, 0.916, 0.1683], ["O", 0.381, 0.2253, 0.3593], ["Ti", 0.6845, 0.2337, 0.3802], ["O", 0.7057, 0.6268, 0.879], ["Al", 0.4813, 0.573, 0.1318], ["O", 0.4373, 0.4555, 0.2584], ["Al", 0.0204, 0.9812, 0.0314], ["O", 0.4939, 0.6542, 0.9746], ["O", 0.9434, 0.0129, 0.3287], ["Ti", 0.0155, 0.9658, 0.471], ["O", 0.4615, 0.1494, 0.8399], ["O", 0.4207, 0.6496, 0.4101], ["O", 0.1182, 0.8297, 0.7584], ["Ti", 0.5999, 0.6564, 0.3733], ["O", 0.4305, 0.9123, 0.3627], ["Al", 0.3767, 0.0649, 0.7316], ["O", 0.8811, 0.5984, 0.0928], ["O", 0.6855, 0.362, 0.8919], ["Al", 0.51, 0.9984, 0.4814], ["O", 0.527, 0.8748, 0.5868], ["Al", 0.646, 0.4341, 0.5794], ["O", 0.9683, 0.0302, 0.8561], ["O", 0.8695, 0.0159, 0.1104], ["O", 0.3475, 0.0718, 0.046], ["O", 0.3543, 0.3128, 0.7081], ["O", 0.3233, 0.5488, 0.0816], ["O", 0.8475, 0.9052, 0.4818], ["Al", 0.5971, 0.7773, 0.9415], ["Al", 0.3491, 0.787, 0.4366], ["Al", 0.3992, 0.4868, 0.703], ["Al", 0.9349, 0.4489, 0.0526], ["O", 0.3656, 0.9229, 0.8039], ["Al", 0.0578, 0.5123, 0.791], ["O", 0.2083, 0.4678, 0.3162], ["O", 0.0007, 0.048, 0.6119], ["Ti", 0.7814, 0.9107, 0.3159], ["O", 0.0739, 0.4302, 0.1319], ["O", 0.2138, 0.1007, 0.728], ["O", 0.3239, 0.4687, 0.5438], ["Ti", 0.8712, 0.0736, 0.7261], ["Al", 0.8397, 0.6092, 0.2589], ["O", 0.2568, 0.7638, 0.9505], ["O", 0.2988, 0.7994, 0.5877], ["Al", 0.2041, 0.2585, 0.7547], ["O", 0.1636, 0.5744, 0.8926], ["O", 0.6458, 0.9498, 0.2112]]}, "structure_after_r2scan": {"lattice_angstrom": [[10.956, -0.195, 0.075], [-0.195, 10.867, -0.21], [0.075, -0.21, 11.096]], "sites_fractional": [["O", 0.4063, 0.4562, 0.8777], ["O", 0.514, 0.9236, 0.987], ["O", 0.6636, 0.8098, 0.391], ["O", 0.1775, 0.03, 0.3806], ["O", 0.6902, 0.565, 0.274], ["O", 0.0298, 0.4267, 0.469], ["O", 0.1685, 0.9914, 0.9584], ["Al", 0.153, 0.4301, 0.5682], ["O", 0.5416, 0.3224, 0.5137], ["O", 0.1079, 0.3684, 0.7128], ["O", 0.9443, 0.4232, 0.8889], ["O", 0.5588, 0.4756, 0.716], ["O", 0.9642, 0.6461, 0.8123], ["O", 0.0401, 0.8126, 0.5418], ["Al", 0.3934, 0.2582, 0.5351], ["O", 0.2723, 0.2771, 0.162], ["Al", 0.3227, 0.6142, 0.928], ["Al", 0.8804, 0.4709, 0.4473], ["O", 0.9085, 0.4668, 0.287], ["Ti", 0.6661, 0.3128, 0.0675], ["O", 0.8122, 0.2039, 0.2902], ["Al", 0.4363, 0.2936, 0.2106], ["Ti", 0.2086, 0.1971, 0.36], ["Al", 0.4981, 0.8673, 0.2244], ["Al", 0.8164, 0.3678, 0.8035], ["O", 0.6591, 0.1281, 0.0194], ["Al", 0.3314, 0.9126, 0.9868], ["O", 0.824, 0.3363, 0.0835], ["O", 0.6287, 0.5801, 0.5147], ["Al", 0.2161, 0.1587, 0.0418], ["Al", 0.8157, 0.6297, 0.7615], ["Al", 0.5028, 0.0974, 0.982], ["O", 0.8411, 0.78, 0.2246], ["O", 0.9892, 0.8158, 0.9893], ["Ti", 0.2241, 0.8955, 0.2635], ["Ti", 0.5881, 0.5101, 0.8919], ["Al", 0.0529, 0.409, 0.3016], ["O", 0.7982, 0.4802, 0.6902], ["O", 0.6427, 0.0801, 0.4296], ["O", 0.518, 0.7098, 0.2138], ["Al", 0.1255, 0.9826, 0.8061], ["O", 0.7886, 0.7437, 0.657], ["Al", 0.9461, 0.1399, 0.2205], ["O", 0.8333, 0.2311, 0.7284], ["O", 0.0578, 0.2452, 0.3073], ["Al", 0.4003, 0.2949, 0.8957], ["O", 0.2154, 0.2627, 0.5115], ["O", 0.5921, 0.4753, 0.0629], ["O", 0.733, 0.8365, 0.0038], ["Al", 0.1478, 0.7405, 0.6325], ["Al", 0.2328, 0.4378, 0.1518], ["Al", 0.8856, 0.7569, 0.5305], ["Al", 0.1009, 0.7309, 0.9003], ["O", 0.3642, 0.6389, 0.7579], ["O", 0.7605, 0.368, 0.4783], ["O", 0.4762, 0.2699, 0.0383], ["O", 0.5975, 0.2742, 0.2316], ["Al", 0.3504, 0.504, 0.3883], ["O", 0.2171, 0.7677, 0.3578], ["O", 0.1189, 0.5808, 0.6421], ["Al", 0.6644, 0.8489, 0.671], ["Al", 0.4163, 0.7924, 0.7125], ["O", 0.0698, 0.128, 0.108], ["O", 0.4199, 0.0979, 0.5769], ["O", 0.7386, 0.9867, 0.7066], ["O", 0.5684, 0.7861, 0.7808], ["Al", 0.7192, 0.991, 0.0695], ["Al", 0.8582, 0.7531, 0.0595], ["O", 0.3538, 0.8839, 0.156], ["O", 0.8728, 0.6329, 0.4316], ["O", 0.2378, 0.2591, 0.9151], ["O", 0.0951, 0.8936, 0.179], ["O", 0.3797, 0.2261, 0.355], ["Ti", 0.6823, 0.2377, 0.3762], ["O", 0.7089, 0.631, 0.8811], ["Al", 0.4786, 0.5738, 0.131], ["O", 0.4361, 0.4573, 0.2562], ["Al", 0.029, 0.969, 0.0547], ["O", 0.4935, 0.6563, 0.9755], ["O", 0.935, 0.0155, 0.325], ["Ti", 0.0142, 0.9722, 0.4614], ["O", 0.4637, 0.1535, 0.8361], ["O", 0.4222, 0.6464, 0.4175], ["O", 0.124, 0.8245, 0.7689], ["Ti", 0.5999, 0.6509, 0.3764], ["O", 0.4317, 0.9096, 0.3754], ["Al", 0.3778, 0.0637, 0.7284], ["O", 0.8842, 0.5978, 0.093], ["O", 0.6796, 0.3635, 0.8918], ["Al", 0.5175, 0.998, 0.4902], ["O", 0.5276, 0.8753, 0.591], ["Al", 0.6467, 0.438, 0.5812], ["O", 0.9781, 0.0377, 0.8249], ["O", 0.8729, 0.0176, 0.1091], ["O", 0.3532, 0.0744, 0.0425], ["O", 0.3505, 0.3113, 0.7037], ["O", 0.322, 0.5474, 0.081], ["O", 0.8494, 0.8975, 0.4747], ["Al", 0.5922, 0.7837, 0.9355], ["Al", 0.3495, 0.7821, 0.4442], ["Al", 0.3975, 0.4836, 0.7047], ["Al", 0.9395, 0.449, 0.0499], ["O", 0.3629, 0.923, 0.8], ["Al", 0.0559, 0.5103, 0.7904], ["O", 0.2094, 0.4667, 0.3144], ["O", 0.991, 0.0806, 0.5766], ["Ti", 0.7759, 0.9121, 0.3174], ["O", 0.0751, 0.4261, 0.1301], ["O", 0.2153, 0.0951, 0.7278], ["O", 0.3213, 0.4669, 0.5443], ["Ti", 0.8763, 0.0791, 0.7083], ["Al", 0.8431, 0.611, 0.2576], ["O", 0.2589, 0.7655, 0.9602], ["O", 0.2981, 0.7923, 0.5926], ["Al", 0.2024, 0.255, 0.7572], ["O", 0.1601, 0.5731, 0.8962], ["O", 0.6419, 0.9523, 0.208]]}, "run_times": ["r²SCAN and HSE06 on the channel in our DFT code, 2 runs (3 to 12 atoms): 10 to 58 s each on 16 vCPUs (AMD EPYC).", "melt and quench of the film with PET-MAD, 16 runs (155 atoms): 1,010 to 2,825 s each on 4 vCPUs (AMD EPYC, Intel Xeon).", "relaxation of the sheet on the film with PET-MAD and D3, 16 runs (191 atoms): 685 to 983 s each on 4 vCPUs (AMD EPYC).", "r²SCAN+rVV10 relaxation of the stack in our DFT code, 16 runs (191 atoms): 87 to 249 s each on 16 vCPUs (AMD EPYC, Intel Xeon).", "melt, quench and vibrations of the glass with PET-MAD, on its energy's gradient, 6 runs (117 atoms): 2,584 to 2,956 s each on 4 vCPUs (Intel Xeon).", "r²SCAN relaxation of the glass in our DFT code, 6 runs (117 atoms): 108 to 408 s each on 16 vCPUs (AMD EPYC, Intel Xeon).", "levels of the glass in our DFT code, once with HSE06 and twice with dielectric-dependent PBE0, 6 runs (117 atoms): 160 to 321 s each on 16 vCPUs (AMD EPYC, Intel Xeon)."]}